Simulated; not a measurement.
{"formula": "Fe2Al", "space_group": "C2/m", "property": "plasma frequency and Fermi velocity", "method": {"name": "r²SCAN", "program": "The DFT code and BoltzTraP2 26.3.1", "known_error": "In our tests on 28 metals, its plasma frequencies missed the measured ones by 13% in the median and were mostly too high, most of all in the magnets Fe and FeSn, at 1.7 and 2.6 times the measured."}, "notes": ["BoltzTraP2 interpolated the bands from 1969 irreducible k-points. The sums over the Fermi surface are at 300 K, without spin–orbit coupling. The plasma frequency is Drude's, unscreened. All electrons are taken to have one mean free path λ, which isn't calculated. Correlations that make electrons heavier are left out.", "These are the figures of the magnetic order that is given, and can change much with that order.", "The remaining notes are on the crystal's structure and ground state.", "r²SCAN puts the magnetic metals Cr, Fe and Co too low in energy beside many of their compounds, so one that has been made can seem unstable, most of all where that element is among its competing phases.", "r²SCAN can give a metal moments that are too large, or that the real one lacks, and can choose the wrong order."], "structure": {"cell": {"a": 9.232, "b": 3.084, "c": 5.557, "beta": 108.35}, "sites": [["Fe", "4i", 0.0089, 0, 0.243], ["Fe", "4i", 0.338, 0, 0.9267], ["Al", "4i", 0.3386, 0, 0.4011]], "relaxed_in": "r²SCAN", "starting_structure": "a calculated one from the Alexandria database"}, "values": {"plasma_frequency_eV": 5.31, "rms_fermi_velocity_1e5_m_per_s": 5.28, "resistivity_times_mean_free_path_1e-16_ohm_m2": 11.7, "lowest_plasma_frequency_eV": 4.85, "highest_plasma_frequency_eV": 5.58, "resistivity_times_mean_free_path_along_best_axis_1e-16_ohm_m2": 10.3, "resistivity_times_mean_free_path_along_worst_axis_1e-16_ohm_m2": 14.0, "spin_polarisation_of_current_percent": 72}, "ground_state": {"method": "r²SCAN", "program": "dft", "energy_above_hull_meV_per_atom": 52, "magnetic_order": "ferromagnetic"}, "notes_on_the_results": {"notes": ["The plasma frequency is 5.58 eV at 6° from the normal to the ab plane, 5.49 along b and 4.85 at 6° from a, with a root mean square of 5.31.", "The resistivity times λ is 10.3 × 10⁻¹⁶ Ω m² along b, 11.5 at 4° from the normal to the ab plane and 14.0 at 4° from a, with a harmonic mean of 11.7.", "The mean plasma frequency is 4.93 eV for the majority spin and 1.98 eV for the minority spin, which add in squares. In these sums the two spins have 0.16 and 0.33 states per eV and atom, with root-mean-square velocities of 8.63 and 2.39 × 10⁵ m/s. With one relaxation time, the current's spin polarisation is 72%, in favour of the majority spin.", "The remaining notes are on the crystal's structure and ground state.", "The crystal lies 52 meV per atom above another structure of this formula, one from Alexandria in space group P-3m1."]}, "run_times": {"this_property": ["r²SCAN single point with band energies, 7 runs (6 atoms, 1,152 k-points, spin-polarised): from 9 s (bands at 320 k-points) to 33 s (bands at 770 k-points) on 16 vCPUs, summing to 2.4 min.", "BoltzTraP2, band interpolation and Boltzmann transport, 3 runs (6 atoms, 9 bands): from 15 s (770 irreducible k-points) to 33 s (1,969 irreducible k-points) on 4 vCPUs (AMD EPYC), summing to 64 s.", "Together these used 42 vCPU-minutes."]}}